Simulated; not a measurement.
{"formula": "YScSe3", "space_group": "Imm2", "property": "orbital make-up of the electronic states", "method": {"name": "r²SCAN+rVV10, with Löwdin's projections of the states", "program": "our DFT code", "known_error": "In our tests on 61 crystals, our DFT code and VASP agreed within 0.05 eV on a centre and 1 point on a share nine times in ten, but another choice of orbitals often changes a share by 10 to 60% of itself, and typically moves a centre by 0.1 eV, or by 0.3 for an early metal's d and 0.7 for a metal's p."}, "notes": ["Our DFT code projects the states on free atoms' orbitals, made orthogonal by Löwdin's method, and our own script averages over energy, so counts and shares are approximate.", "A shell's centre is the mean energy of the middle 80% of its filled states, over all its element's atoms, and its marks are the means around their 10% and 90% points. Its count includes its share of the bonds, so a formally empty shell has one too.", "Energies are from the valence-band top, and states are counted down to −17 eV. A shell may have gaps between its marks, so its centre is a mean and needn't be a level. Weight in a distant band can pull a mark far out, and the centre too.", "The shares of the highest filled and the lowest empty state are means over any states that are degenerate with them. Those within 0.3 eV can differ, since a flatter band nearby can outweigh that state.", "The rest of the states lies in shells that aren't named, such as most elements' outer s, or in no orbital, as between the atoms. Most metals' empty p shells aren't projected on, so their neighbours' counts and shares take in part of that weight.", "The d shells of Y and Sc are wide enough to take in part of the neighbours' states, so their weight in the filled states can be too high.", "These states are calculated without spin–orbit coupling, which would split Se 4p.", "The remaining notes are on the crystal's structure and ground state.", "The gap in r²SCAN+rVV10 is typically 20 to 30% too narrow, by our tests."], "values": {"filled_shells": {"Y 4d": {"electrons_per_atom": 1.8, "centre_eV": null, "lower_mark_eV": null, "upper_mark_eV": -1.1}, "Sc 3d": {"electrons_per_atom": 1.6, "centre_eV": null, "lower_mark_eV": null, "upper_mark_eV": -1.1}, "Se 4p": {"electrons_per_atom": 4.7, "centre_eV": -2.13, "lower_mark_eV": -3.6, "upper_mark_eV": -0.7}}, "shares_within_0.3_eV_of_the_valence_band_top_percent": {"Se 4p": 93, "Y 4d": 3, "Sc 3d": 3, "the rest": 2}, "shares_within_0.3_eV_of_the_conduction_band_bottom_percent": {"Sc 3d": 54, "Y 4d": 28, "Se 4p": 11, "the rest": 7}, "shares_of_the_highest_filled_state_percent": {"Se 4p": 97, "Y 4d": 2, "the rest": 1}, "shares_of_the_lowest_empty_state_percent": {"Sc 3d": 51, "Y 4d": 32, "Se 4p": 9, "the rest": 9}}, "structure": {"cell": {"a": 3.937, "b": 5.524, "c": 12.193}, "sites": [["Y", "2a", 0, 0, 0], ["Sc", "2a", 0, 0, 0.321], ["Se", "2b", 0, 0.5, 0.3341], ["Se", "2b", 0, 0.5, 0.6678], ["Se", "2b", 0, 0.5, 0.9724]], "relaxed_in": "r²SCAN+rVV10", "starting_structure": "a calculated one from the Alexandria database"}, "ground_state": {"method": "r²SCAN+rVV10", "program": "our DFT code", "energy_above_hull_meV_per_atom": 41, "magnetic_order": "none"}, "notes_on_the_results": {"notes": ["Part of Y 4d lies far down, among the s bands, which pull its lower mark down to −11.3 eV, and can pull its centre too, which comes out at −3.24 eV, so neither is given as a value.", "Part of Sc 3d lies far down, among the s bands, which pull its lower mark down to −7.8 eV, and can pull its centre too, which comes out at −2.38 eV, so neither is given as a value."]}, "run_times": {"this_property": ["Our DFT code, r²SCAN+rVV10 single point with density of states (5 atoms, 7×7×7 k-mesh, 15×15×15 k-mesh for the density of states): 39 s on 16 vCPUs (Intel Xeon)."]}}